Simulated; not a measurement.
{"formula": "Y2Pd", "space_group": "Pnma", "property": "optical response and colour of a metal", "method": {"name": "r²SCAN", "program": "dft", "known_error": "In our tests on 21 metals, its reflectance near 633 nm missed the measured one by 4 percentage points in the median, but by 19 to 28 in copper, TiN and AuAl₂, and in an earlier test by 38 in VN."}, "notes": ["The spectrum is that of independent particles, without local fields or spin–orbit coupling. The free electrons' damping isn't calculated, but taken as 0.1 eV. The transitions between bands are smeared by 0.1 eV, and their lifetimes, which would smooth peaks and dips, are left out.", "A reflectance is a flat surface's at normal incidence, and the colour is that of its mirror reflection in daylight. They and ε are means over polarisations. The film is free-standing and has that mean ε, and the sunlight is AM1.5G. The sphere is far smaller than the wavelength, and a value for a range is a mean over photon energy. The dip is the lowest clear local minimum from 390 to 750 nm, and its place is only rough.", "The lowest plasmon is taken as the first energy at which ε₁ rises through zero with an ε₂ under 2, or under 5 if that zero is sharp. The strongest peak of energy loss can lie far higher. Over 8 eV ε₁ often grazes zero, so the plasmon can be many eV wide, and another zero could have counted. Its energy hasn't been tested against measurement."], "caution": "The crystal's structure or ground state is in some doubt; see the notes after the results.", "structure": {"cell": {"a": 7.106, "b": 4.921, "c": 8.758}, "sites": [["Y", "4c", 0.0147, 0.25, 0.1689], ["Y", "4c", 0.1428, 0.25, 0.5837], ["Pd", "4c", 0.2408, 0.25, 0.9079]], "relaxed_in": "r²SCAN", "starting_structure": "a calculated one from the Open Quantum Materials Database"}, "values": {"unscreened_plasma_energy_of_free_electrons_eV": 2.52, "least_unscreened_plasma_energy_over_polarisations_eV": 1.81, "polarisation_of_plasmon_and_onset": "along b", "lowest_plasmon_eV": 12.12, "interband_onset_eV": null, "reflectance_percent": {"450 nm": 39, "550 nm": 51, "633 nm": 53, "650 nm": 54}, "permittivity_at_633_nm": {"ε1": -2.4, "ε2": 16}, "dip_in_reflectance": {"wavelength_nm": 400, "reflectance_percent": 37}, "interband_ε2": {"0.5 eV": 63, "0.75 eV": 34, "1 eV": 19, "1.25 eV": 18, "1.5 eV": 20, "2 eV": 16, "3 eV": 8.6, "5 eV": 7.9}, "plasmonic_quality_−ε1/ε2_at_633_nm": 0.15, "colour_CIELAB": {"L*": 76, "a*": 0, "b*": 12, "C*": 12}, "sunlight_absorbed_by_an_opaque_piece_percent": 48, "daylight_through_a_10_nm_film_percent": 34, "width_of_hyperbolic_range_eV": 0.0, "absorption_of_a_small_sphere_in_water_um2_per_um3": {"400 to 700 nm": 22, "700 to 1350 nm": 6.8}, "mean_interband_ε2_from_800_to_2500_nm": 27}, "ground_state": {"method": "r²SCAN", "program": "dft", "energy_above_hull_meV_per_atom": 5, "magnetic_order": "none"}, "notes_on_the_results": {"notes": ["The free electrons' plasma energy is 2.52 eV (1.8 along a, 3.2 along b and 2.3 along c). The plasmon is given for light polarised along b, where the crystal conducts best. That polarisation's ε₁ first rises through zero at 1.12 eV, but with an ε₂ of 16 that is too damped to count as a plasmon. The lowest zero that is sharp, or has little loss, is the plasmon at 12.12 eV.", "For light polarised along b, the ε₂ of the transitions between bands is already over 1 at 0.3 eV, the lowest energy that is looked at, so no onset is given. A clear window, in which it stays under 1 just above the plasmon, is looked for only where the plasmon lies under 5 eV.", "At 633 nm, depending on the polarisation, it reflects 51% along a, 52% along b and 57% along c, a contrast of 6 points.", "The absorption of a small sphere of it in water has no strong, clear peak between 0.5 and 5 eV, but rises to 64 μm² per μm³ by 5 eV. The sphere's plasmon needs ε₁ near −3.5 and a small ε₂.", "From 4.12 eV to 4.79 eV, ε₁ is negative for one polarisation and positive for another, and that is the widest of several such stretches. But to count as hyperbolic it has to be larger in size than ε₂ in both, and no such range is 0.05 eV wide. Within that stretch it comes nearest at 4.19 eV, where ε is −0.89 + 7.8i along a, 0.68 + 6.2i along b and −0.22 + 7.5i along c.", "The remaining notes are on the crystal's structure and ground state.", "Learned potentials relaxed some other structures of this formula and put them higher, and DFT didn't calculate them, so one may still be lower."]}, "run_times": {"this_property": ["r²SCAN single point with independent-particle optics (12 atoms, 200 k-points, 100-point k-mesh for the optics, 227 bands, k·p interpolation between the k-points): 3.0 min on 4 vCPUs (AMD EPYC)."]}}